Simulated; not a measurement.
{"what": "Modifying a surface, as before an etch: added S, on bare Al(111)", "coverage": "3 S atoms in the cell, which is 3.6 per nm², or 1/4 for each (1×1) cell of the unreconstructed face", "series": "The coverage changes, through 1, 3, 4, 6, 9 and 12 in the cell.", "method": "Plane-wave PAW DFT in our DFT code, with a smooth cutoff centred on 570 eV, a shifted 4×4 mesh, a dipole correction, and Gaussian smearing of 0.2 eV, extrapolated to zero. Slabs and gases were relaxed in r²SCAN+rVV10. RPBE and rev-vdW-DF2 are single points on the r²SCAN+rVV10 structures and lattice, and of those only rev-vdW-DF2 has dispersion. The cell keeps the untreated lattice, so a modified layer can be strained. Energies have no zero-point, thermal or spin–orbit terms, and none is a barrier. Each slab's energy had a search for lower electronic states, spin-polarised ones included. Each gas is the lowest of a few shapes, in each functional's own lowest spin, which needn't be the measured ground state.", "starting_surface": "Al₆₀, over 82.7 Å². The slab was cut from the bulk crystal, with 5 atomic layers. The lowest 2 are held at the bulk's places.", "search": "Basin hopping with short anneals, on the learned potentials PET-MAD-XS and PET-MAD-S (1.6), which have no spin, tried 8,535 structures, with the added atoms on the surface, in its bonds and beneath it. The lowest structures with other added elements were also tried here, first on a learned potential. The surface's own atoms could move, but none was added or lost. A structure didn't count if a molecule had come off, if two like added atoms had bonded, if one lay among the held atoms, or if it stood over 6 Å above the starting top. DFT calculated 16 of them and relaxed 2, with PET-MAD-S choosing the optimiser's steps. DFT ranked them without spin, apart from the few that had a search for lower states. The lowest in this cell needn't be the real surface's form, nor one that it can reach.", "known_errors": "This kind's check against measurements passed for structures, and missed for energies and levels. In r²SCAN+rVV10, 25 bond lengths of adatoms on metals, Si and Ge were off by a mean 1.3% (0.03 Å), and the commonest site was right in all 30 layers, though for I on Ni(100) the lowest structure was a rebuilt one, and not the measured overlayer. It overbound H, O, Cl and I on metals by a mean 12% of the bond to the free atom (0.41 eV in 14 cases, against a mark of 8%), and by 28% in the four with a halogen. On those 14, rev-vdW-DF2 erred by 12% and RPBE by 5%. They take the lowest calculated coverage, which can be below the measured one. In r²SCAN+rVV10, eight changes of a work function, ionisation energy or electron affinity were off by a mean 38% (0.51 eV, against a mark of 25%), and 11 of 12 measured signs were right. The largest error was 87% (2.6 eV), for O on diamond, where the search found a rebuilt layer that the real surface needn't have. Against nine measured enthalpies of reactions among main-group gases, the bare electronic energies were off by a mean 2% (0.16 eV) in r²SCAN+rVV10, 8% in RPBE, 5% in rev-vdW-DF2 and 2% in HSE06. Against four of tungsten's fluorides, which also lack spin–orbit coupling, r²SCAN+rVV10 overbound by a mean 7% (0.9 eV). Removal energies haven't been checked against measurements, and aren't etch rates. They can jump by several eV between coverages, with how well the hole heals. Of about 1,600 whose remaining atoms another calculation also reached, a fifth were over 10% lower with the rest in its lowest known form. RPBE's removal energies can be far below the others'. In one test each on Si, TiN and HfO₂, relaxing the slabs in RPBE at its own volume raised them by 1, 5 and 19% (up to 0.65 eV), which closed under a fifth of that difference. A second search, twice as hard and from another seed, ended over 0.05 eV a cell above or below the first in 3 of 78 plain overlayers, and in 33 of 76 rebuilt layers. Those 33 differed by a median 3% of the mean reaction energy (0.04 eV), and four by over 10%. On the same structures and one k-point, VASP differed from our DFT code by a mean 0.7% in both 173 reaction energies (0.01 eV) and 100 removal energies (0.03 eV).", "lowest_structure_in_r²SCAN+rVV10": "The added atoms lie on the surface, and break none of its back bonds.", "reaction_energies_eV (negative is downhill)": [{"reaction": "1/2 S₂(g) → S(surface)", "mean_from_the_starting_surface": {"r²SCAN+rVV10": -2.76, "RPBE": -2.2, "rev-vdW-DF2": -2.6}, "methods_on_its_sign": "they agree", "mean_from_1_to_3_in_the_cell": {"r²SCAN+rVV10": -2.76, "RPBE": -2.2, "rev-vdW-DF2": -2.59}}, {"reaction": "S(g) → S(surface)", "mean_from_the_starting_surface": {"r²SCAN+rVV10": -5.18, "RPBE": -4.54, "rev-vdW-DF2": -5.06}, "methods_on_its_sign": "they agree"}, {"reaction": "H₂S(g) → S(surface) + H₂(g)", "mean_from_the_starting_surface": {"r²SCAN+rVV10": -1.94, "RPBE": -1.43, "rev-vdW-DF2": -1.83}, "methods_on_its_sign": "they agree"}], "taking_off_an_atom": {"about": "The energy to take one atom of the surface into the gas, alone or with ligands from within 5 Å. PET-MAD-S ranked up to 12 unlike atoms that have enough within that reach, mostly with only their own and the nearest others, and DFT relaxed what the easiest of those left behind. That had no further search, so each value is an upper bound on its reaction's energy in this cell. A lone atom was taken from a modified site. Bonds and moves are net changes, since a like atom can drop into the hole. Only these products were tried.", "from_this_surface": [{"leaves_as": "Al(g)", "its_unpaired_electrons_in_r²SCAN+rVV10": 1, "energy_eV": {"r²SCAN+rVV10": 4.58, "RPBE": 3.82, "rev-vdW-DF2": 3.98}, "methods_on_the_sign": "they agree", "bonds_cut": {"Al–Al": 9, "Al–S": 1}, "atoms_tried": 1, "largest_move_of_the_rest_Å": 0.14}], "from_the_starting_surface": [{"leaves_as": "Al(g)", "its_unpaired_electrons_in_r²SCAN+rVV10": 1, "energy_eV": {"r²SCAN+rVV10": 4.39, "RPBE": 3.73, "rev-vdW-DF2": 3.83}, "methods_on_the_sign": "they agree", "bonds_cut": {"Al–Al": 9}, "atoms_tried": 1, "largest_move_of_the_rest_Å": 0.04}]}, "the_modified_layer": {"about": "All in r²SCAN+rVV10, as means over each group. For the surface's own atoms, two numbers are the values before and after the modification. Bonds are judged by distance. A back bond joins two of the starting surface's atoms, other than H and terminal groups, and counts as broken once it's 25% longer or another atom has gone into it. ICOHP (more negative for a stronger covalent bond, and not a bond energy) and the bond order ICOBI come from our DFT code's own, still provisional projection, and compare only between bonds of the same elements. Bader's charges are left out where their basins are in doubt. Löwdin's depend on the projection, and show only trends.", "added_atoms": [{"atoms": "3 S, bonded to 3 Al, in an fcc hollow", "height_over_those_Å": 1.59, "Bader_charge_e": -1.65, "Löwdin_charge_e": -0.25, "S–Al": {"length_Å": 2.327, "ICOHP_eV": -4.34, "ICOBI": 0.63}}], "lowest_and_highest_added_atom_over_the_starting_top_Å": [1.59, 1.59], "mean_distance_to_the_nearest_like_added_atom_Å": {"S": 5.64}, "the_surface's_atoms": [{"atoms": "9 Al, bonded to 1 S of the added atoms", "rise_Å": 0.01, "Bader_charge_e": [0.01, 0.64], "change_of_Löwdin_charge_e": 0.14, "back_bonds_an_atom": {"before": 9.0, "kept": 9.0}, "kept_back_bonds": {"to": "Al", "length_Å": [2.833, 2.842], "ICOHP_eV": [-1.97, -1.75], "ICOBI": [0.305, 0.254]}}], "broken_back_bonds_in_the_cell": 0}, "levels_eV": {"work_function_before_and_after": {"r²SCAN+rVV10": [4.19, 4.57], "RPBE": [4.02, 4.41], "rev-vdW-DF2": [4.24, 4.65]}, "its_change": {"r²SCAN+rVV10": 0.38, "RPBE": 0.39, "rev-vdW-DF2": 0.41}}, "other_structures": {"others_that_r²SCAN+rVV10_relaxed_to_within_0.01_to_0.2_eV_a_cell": 0, "some_with_other_sites_or_bonds (which needn't be the next lowest)": [{"r²SCAN+rVV10_energy_above_this_one_eV_a_cell": 0.4, "added_atoms": "3 S bonded to 3 Al. Broken bonds of the surface's own: 12. New ones: 12."}]}, "structure": {"about": "Relaxed in r²SCAN+rVV10, in Cartesian Å, and without its 36 deepest atoms.", "cell": [[9.77, 0.0, 0.0], [-4.885, 8.461, 0.0], [0.0, 0.0, 29.0]], "added": ["S 4.88 2.81 12.89", "S -0.01 5.63 12.89", "S 4.88 8.45 12.89"], "others": ["Al 1.70 0.00 11.30", "Al 1.70 5.64 11.30", "Al 6.58 2.82 11.30", "Al 8.92 1.47 11.30", "Al -0.85 7.11 11.30", "Al 4.03 4.29 11.30", "Al -0.86 4.16 11.30", "Al 4.03 1.34 11.30", "Al 4.03 6.98 11.30", "Al 6.51 5.64 11.13", "Al 1.62 2.82 11.13", "Al 1.62 8.46 11.13", "Al 5.68 7.07 8.96", "Al 0.80 4.25 8.96", "Al 5.68 1.43 8.96", "Al -1.60 5.64 8.96", "Al 3.28 2.82 8.96", "Al 3.28 8.46 8.96", "Al 0.80 1.38 8.96", "Al 0.80 7.03 8.96", "Al 5.68 4.20 8.96", "Al -1.63 8.46 8.84", "Al 3.25 5.64 8.84", "Al 8.14 2.82 8.84"]}, "run_times": ["r²SCAN+rVV10 relaxation of the starting surface in our DFT code, with other functionals' single points (60 atoms): 284 s on 16 vCPUs (AMD EPYC).", "r²SCAN+rVV10 relaxations of a gas in our DFT code, with other functionals' single points, 5 runs (1 to 3 atoms): 29 to 1,029 s each on 8 vCPUs (AMD EPYC).", "relaxations with the treatment undone, on the learned potential PET-MAD-S (1.6): 41 s on 32 vCPUs (Intel Xeon).", "r²SCAN+rVV10 relaxations of the surfaces that products leave behind, in our DFT code, with other functionals' single points, 2 runs (59 to 62 atoms): 178 to 225 s each on 32 vCPUs (AMD EPYC, Intel Xeon).", "basin hopping on the learned potentials PET-MAD-XS and PET-MAD-S (1.6), 2 runs (63 atoms): 612 to 799 s each on 16 vCPUs (AMD EPYC).", "r²SCAN+rVV10 relaxations of a coverage's candidates in our DFT code, with other functionals' single points (63 atoms): 780 s on 32 vCPUs (Intel Xeon).", "relaxations with a learned potential, and not DFT (63 atoms): 1 s on one shared H100."]}